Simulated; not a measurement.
{"formula": "KPuSn2Cl8", "space_group": "P-1", "property": "magnetic ground state among collinear orders", "method": {"name": "r²SCAN+U (U = 1 eV on Pu)", "program": "dft", "known_error": "Our tests don't give its error for the magnetic order of a compound of Np or Pu, and it can choose the wrong order, or give one to a crystal that really has none."}, "notes": ["The moments are spins alone, and a site's is that within a sphere whose radius is about 0.4 of its atom's shortest bond.", "The values with spin–orbit coupling rest on a further run, with no atom moved and the spins started along c. All the others leave it out. A small change in an actinide's spin doesn't show that the coupling matters little.", "The moments on plutonium are the spins alone, without the orbital moment, which opposes the spin and is usually as large or larger. The real moments on plutonium, and their order, may be quite different, or they may vanish. With five 5f electrons plutonium's real moment is about 1 μB at most, and with six it is zero, so a larger spin here doesn't mean a larger real moment.", "With spin–orbit coupling a gap in r²SCAN+U is usually too narrow, so it needn't be nearer the real one than the gap without."], "caution": "Some of these results are doubtful; see the notes after them.", "values": {"magnetic_order": "ferromagnetic", "kind_of_order_is_decided_in_this_method": false, "net_moment_μB_per_formula_unit": 5.0, "magnetisation_T": 0.15, "site_moments_μB": {"Pu": 4.73}, "with_spin_orbit": {"sizes_of_spin_moments_μB": {"Pu": 4.57}, "net_spin_moment_μB_per_formula_unit": 4.85}, "without_it_on_the_same_k_points": {"sizes_of_spin_moments_μB": {"Pu": 4.73}, "net_spin_moment_μB_per_formula_unit": 5.0}, "list_of_orders": [{"order": "spins opposed in none of the Pu–Pu pairs at 6.20 Å, none at 6.80 Å and all at 9.15 Å", "energy_meV_per_magnetic_atom": -0.9}, {"order": "spins opposed in all of the Pu–Pu pairs at 6.20 Å, none at 6.80 Å and none at 9.15 Å", "energy_meV_per_magnetic_atom": -0.9}, {"order": "spins opposed in all of the Pu–Pu pairs at 6.20 Å, none at 6.80 Å and all at 9.15 Å", "energy_meV_per_magnetic_atom": -0.9}, {"order": "spins opposed in all of the Pu–Pu pairs at 6.20 Å, all at 6.80 Å and none at 9.15 Å", "energy_meV_per_magnetic_atom": -0.8}, {"order": "parallel spins", "energy_meV_per_magnetic_atom": 0}]}, "structure": {"cell": {"a": 6.201, "b": 6.797, "c": 9.148, "alpha": 87.06, "beta": 88.55, "gamma": 89.04}, "sites": [["K", "1a", 0, 0, 0], ["Pu", "1b", 0, 0, 0.5], ["Sn", "2i", 0.5109, 0.4923, 0.2459], ["Cl", "2i", 0.2149, 0.8148, 0.2789], ["Cl", "2i", 0.2508, 0.3297, 0.4564], ["Cl", "2i", 0.2666, 0.877, 0.7225], ["Cl", "2i", 0.2698, 0.3654, 0.0552]], "relaxed_in": "r²SCAN+U (U = 1 eV on Pu)", "starting_structure": "a calculated one from the Alexandria database"}, "ground_state": {"method": "r²SCAN+U", "program": "dft", "energy_above_hull_meV_per_atom": 41}, "notes_on_the_results": {"notes": ["By their coarse meshes of k-points, the list's energies can be several meV off.", "The lowest orders that were compared lie within 1 meV per magnetic atom of each other, so in this method the crystal would order only below about 10 K, if at all, unless other pairs of spins couple more strongly.", "The magnetic order is undecided, since the lowest states are too close to rank with confidence. One of them has opposed spins and no net moment, and the values are for another.", "This is the lowest state found from eight collinear starts. The list's distances and energies, per Pu, are from rougher runs with fewer k-points, on the structure relaxed from parallel spins. The differences below zero are too small for those runs to tell, and the lowest had no final run. The list leaves out further states, from −0.8 up.", "The electrons with a U may settle in several states, and this is the lowest that a search found in this cell."]}}